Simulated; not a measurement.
{"formula": "Pb2(IO3)(PO4)", "space_group": "P2_1/c", "property": "band gap", "method": {"name": "HSE06, without phonons or spin–orbit coupling, but for the values that name the coupling", "program": "dft", "known_error": "In our tests on ten halides of Tl or Pb, HSE06 without spin–orbit coupling missed the measured gap by 0.3 eV on average, either way."}, "notes": ["HSE06's band edges were sought on its k-mesh, at points where the ground state's bands lie at or near their edges, and where its own levels pointed to a narrower gap. So a place that symmetry doesn't fix is usually taken from those bands, and is only rough.", "The change that spin–orbit coupling makes to the gap is from HSE06 made self-consistent with it.", "HSE06's band edges weren't searched for again with the coupling, so its gap with that may really be narrower.", "In our tests on five halides of Tl or Pb, HSE06's gap with the coupling was 0.4 to 1.0 eV narrower than the measured one.", "Coordinates of k are in the reciprocal axes of the conventional cell."], "caution": "The crystal's structure or ground state is in some doubt; see the notes after the results.", "structure": {"cell": {"a": 7.348, "b": 6.86, "c": 13.782, "beta": 107.08}, "sites": [["Pb", "4e", 0.1201, 0.1611, 0.2088], ["Pb", "4e", 0.2684, 0.6334, 0.0479], ["P", "4e", 0.2142, 0.1558, 0.9963], ["I", "4e", 0.3686, 0.6281, 0.32], ["O", "4e", 0.0755, 0.1978, 0.5248], ["O", "4e", 0.1368, 0.0846, 0.8863], ["O", "4e", 0.1793, 0.5485, 0.2058], ["O", "4e", 0.2217, 0.6731, 0.8463], ["O", "4e", 0.2418, 0.513, 0.5736], ["O", "4e", 0.4075, 0.2406, 0.5126], ["O", "4e", 0.4928, 0.2604, 0.2486]], "relaxed_in": "r²SCAN", "starting_structure": "a measured one from the Crystallography Open Database"}, "values": {"band_gap_eV": 4.58, "gap_type": "indirect, but nearly direct", "valence_top_at": "zone-boundary point k = (0.5, 0, 0)", "conduction_bottom_at": "near k = (0.45, 0, −0.37)", "least_direct_gap_eV": 4.59, "least_direct_gap_at": "near k = (0.45, 0, −0.37)", "band_gap_with_spin_orbit_eV": 4.38, "least_direct_gap_with_spin_orbit_eV": 4.39}, "ground_state": {"method": "r²SCAN", "program": "dft", "energy_above_hull_meV_per_atom": 0, "band_gap_eV": 3.72, "band_gap_with_spin_orbit_eV": 3.53, "magnetic_order": "none"}, "notes_on_the_results": {"notes": ["At their nearest, the two edges' k-points lie 0.19 Å⁻¹ apart.", "The remaining notes are on the crystal's structure and ground state.", "The ground state's band edges weren't searched for again with spin–orbit coupling, so its gap with that may be too wide."]}, "run_times": {"this_property": ["HSE06 single point with band energies (44 atoms, 12 k-points, bands at 7 k-points): 36 s on 32 vCPUs (AMD EPYC).", "HSE06 single point with band energies (44 atoms, 9 k-points, bands at 2 k-points): 34 s on 16 vCPUs (AMD EPYC).", "HSE06+SOC single point with band energies (44 atoms, 9 k-points, bands at 2 k-points): 2.3 min on 32 vCPUs (AMD EPYC).", "Together these used 1.7 vCPU-hours."]}}